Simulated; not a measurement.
{"formula": "PtCu2Zn3", "space_group": "P-3m1", "property": "plasma frequency and Fermi velocity", "method": {"name": "r²SCAN", "program": "The DFT code and BoltzTraP2 26.3.1", "known_error": "In our tests on 28 metals, its plasma frequencies missed the measured ones by 13% in the median and were mostly too high, most of all in the magnets Fe and FeSn, at 1.7 and 2.6 times the measured."}, "notes": ["BoltzTraP2 interpolated the bands from 362 irreducible k-points. The sums over the Fermi surface are at 300 K, without spin–orbit coupling. The plasma frequency is Drude's, unscreened. All electrons are taken to have one mean free path λ, which isn't calculated. Correlations that make electrons heavier are left out."], "structure": {"cell": {"a": 4.198, "c": 10.328}, "sites": [["Pt", "2d", "1/3", "2/3", 0.1701], ["Cu", "1a", 0, 0, 0], ["Cu", "1b", 0, 0, 0.5], ["Cu", "2d", "1/3", "2/3", 0.6662], ["Zn", "2c", 0, 0, 0.256], ["Zn", "2d", "1/3", "2/3", 0.4233], ["Zn", "2d", "1/3", "2/3", 0.9184]], "relaxed_in": "r²SCAN", "starting_structure": "a calculated one from the Alexandria database"}, "values": {"plasma_frequency_eV": 7.74, "rms_fermi_velocity_1e5_m_per_s": 10.4, "resistivity_times_mean_free_path_1e-16_ohm_m2": 8.82, "lowest_plasma_frequency_eV": 7.45, "highest_plasma_frequency_eV": 7.88, "resistivity_times_mean_free_path_along_best_axis_1e-16_ohm_m2": 8.5, "resistivity_times_mean_free_path_along_worst_axis_1e-16_ohm_m2": 9.52}, "ground_state": {"method": "r²SCAN", "program": "dft", "energy_above_hull_meV_per_atom": 21, "magnetic_order": "none"}, "notes_on_the_results": {"notes": ["The plasma frequency is 7.88 eV in the ab plane and 7.45 along c, with a root mean square of 7.74. On their own k-mesh, these sums have 0.28 states per eV and atom at the Fermi level.", "The resistivity times λ is 8.50 × 10⁻¹⁶ Ω m² in the ab plane and 9.52 along c, with a harmonic mean of 8.82."]}, "run_times": {"this_property": ["r²SCAN single point with band energies, 5 runs (12 atoms, 400 k-points): from 9 s (bands at 68 k-points) to 21 s (bands at 320 k-points) on 16 vCPUs (AMD EPYC), summing to 75 s.", "BoltzTraP2, band interpolation and Boltzmann transport, 3 runs (12 atoms, 8 bands): from 15 s (68 irreducible k-points) to 23 s (362 irreducible k-points) on 4 vCPUs, summing to 55 s.", "Together these used 24 vCPU-minutes."]}}